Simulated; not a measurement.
{"formula": "Ti4Nb4Al", "space_group": "Fmmm", "property": "magnetic ground state among collinear orders", "method": {"name": "r²SCAN", "program": "dft", "known_error": "On metals with no moment on V to Ni or in an f shell in our tests, it told rightly whether a magnet has a net moment or is an antiferromagnet in 4 of 7, gave moments to 7 of 18 that have no magnetic order, and made weak magnets' moments several times too large. Its competing phases and elements may have used any of our builds. Put on one zero, their energies agreed within 0.13 meV per atom in nine of ten, but about one magnetic run in fifty ended in another state."}, "notes": ["The moments are spins alone, and a site's is that within a sphere whose radius is about 0.4 of its atom's shortest bond.", "A label such as Ti1 counts that element's sites, in the structure's order.", "r²SCAN can give a metal moments that are too large, or that the real one lacks, and can choose the wrong order."], "caution": "Some of these results are doubtful; see the notes after them.", "structure": {"cell": {"a": 4.585, "b": 9.699, "c": 14.239}, "sites": [["Ti", "8h", 0, 0.3293, 0], ["Ti", "8i", 0, 0, 0.3302], ["Nb", "16m", 0, 0.1686, 0.1652], ["Al", "4a", 0, 0, 0]], "relaxed_in": "r²SCAN", "starting_structure": "a calculated one from the Alexandria database"}, "values": {"magnetic_order": "antiferromagnetic", "kind_of_order_is_decided_in_this_method": true, "net_moment_μB_per_formula_unit": 0.0, "site_moments_μB": {"Ti1": [0.81, -0.81], "Ti2": [0.91, -0.91], "Nb": [0.15, -0.15], "Al": [0.06, -0.06]}, "list_of_orders": [{"order": "the ground state's order (spins opposed in none of the Ti1–Ti1 pairs at 2.78 Å, none at 3.24 Å, all of the Ti2–Ti2 pairs at 3.24 Å and all of the Ti1–Ti1 pairs at 7.30 Å)", "energy_meV_per_magnetic_atom": -1.6}, {"order": "spins opposed in none of the Ti1–Ti1 pairs at 2.78 Å, none at 3.24 Å, half of the Ti2–Ti2 pairs at 3.24 Å and half of the Ti1–Ti1 pairs at 7.30 Å", "energy_meV_per_magnetic_atom": -1.2}, {"order": "parallel spins", "energy_meV_per_magnetic_atom": 0}, {"order": "spins opposed in all of the Ti1–Ti1 pairs at 2.78 Å, none at 3.24 Å, all of the Ti2–Ti2 pairs at 3.24 Å and none of the Ti1–Ti1 pairs at 7.30 Å (0.3 to 0.7 μB on Ti)", "energy_meV_per_magnetic_atom": 29}]}, "ground_state": {"method": "r²SCAN", "program": "dft", "energy_above_hull_meV_per_atom": 84}, "notes_on_the_results": {"notes": ["By their coarse meshes of k-points, the list's energies can be several meV off.", "Spins are parallel out to 2.93 Å, and opposed in all of the Ti2–Ti2 pairs at 3.24 Å and in none of the Ti1–Ti1 pairs at 3.31 Å. The spins form (001) layers 2.4 Å apart, three up and three down.", "This is the lowest state found from 20 collinear starts. The list's distances and energies, per Ti, are from rougher runs with fewer k-points, on the structure relaxed from parallel spins. With the two compared states relaxed and with the full k-points, this state lies 7.4 meV per Ti below parallel spins. The list leaves out further states, from +16.0 up."]}}